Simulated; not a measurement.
{"formula": "SrMg2Pd3", "space_group": "P6/mmm", "property": "relaxed structure and formation energy", "method": {"name": "r²SCAN", "program": "dft", "known_error": "On alloys and other crystals with few anions or none in our tests, it missed measured formation enthalpies by 0.05 eV per atom and volumes by 1.5% on average. Its competing phases and elements may have used any of our builds. Put on one zero, their energies agreed within 0.13 meV per atom in nine of ten, but about one magnetic run in fifty ended in another state."}, "notes": ["A learned potential took the relaxation's first steps, and DFT finished it. No distortion of lower symmetry was looked for, except any that an order of spins or orbitals brings, so the crystal may be unstable against one.", "The hull is built from a list of measured and predicted phases of these elements, in the same method. Most of those were relaxed by a learned potential and then loosely by DFT, which in a few left the potential's cell as it was.", "In our tests the cohesive energies of 22 transition metals missed by 0.4 eV per atom on average, and a compound carries its elements' errors in proportion.", "The states at the Fermi level are averaged over about 0.1 eV.", "The formation energy is relative to fcc Sr (ferromagnetic in r²SCAN, unlike the real metal; the moments lower that metal by about 8 meV per Sr atom), hcp Mg and fcc Pd (ferromagnetic in r²SCAN, unlike the real metal; the moments lower that metal by about 10 meV per Pd atom).", "Our list of phases has no other structure of this formula, so none was compared."], "values": {"formation_energy_eV_per_atom": -0.606, "energy_above_hull_meV_per_atom": 74, "cohesive_energy_eV_per_atom": 3.53, "band_gap_eV": 0.0, "states_at_fermi_level_per_eV_per_atom": 0.33, "unenhanced_sommerfeld_coefficient_mJ_per_K2_per_mol_of_atoms": 0.78, "density_g_per_cm3": 6.32, "volume_Å3_per_atom": 19.93, "magnetic_order": "none", "dimensions_of_bonding": 3, "is_polar": false, "nearest_neighbours_Å": {"Mg–Pd": 2.64, "Sr–Mg": 3.36}, "neighbours": {"Sr": "6 Mg at 3.36 Å, 12 Pd at 3.55 Å and 2 Sr at 4.07 Å", "Mg": "6 Pd at 2.64 Å, 3 Mg at 3.36 Å and 3 Sr at 3.36 Å", "Pd": "4 Mg at 2.64 Å, 4 Pd at 2.91 Å and 4 Sr at 3.55 Å"}, "lowest_mixture_of_other_formulas": [{"formula": "MgPd", "space_group": "Pm-3m", "share_of_atoms": 0.667, "formation_energy_eV_per_atom": -0.717, "structure_is_from": "the Materials Project"}, {"formula": "SrPd", "space_group": "Cmcm", "share_of_atoms": 0.333, "formation_energy_eV_per_atom": -0.606, "structure_is_from": "the Materials Project"}], "energy_above_that_mixture_meV_per_atom": 74}, "structure": {"cell": {"a": 5.828, "c": 4.066}, "sites": [["Sr", "1a", 0, 0, 0], ["Mg", "2c", "1/3", "2/3", 0], ["Pd", "3g", 0.5, 0, 0.5]], "relaxed_in": "r²SCAN", "before_relaxation": {"source": "a calculated one from the Alexandria database", "space_group": "P6/mmm", "cell": {"a": 5.854, "c": 4.123}, "sites": [["Sr", "1a", 0, 0, 0], ["Mg", "2c", "1/3", "2/3", 0], ["Pd", "3g", 0.5, 0, 0.5]]}}, "notes_on_the_results": {"notes": ["No lower state came from starting with parallel spins."]}, "run_times": {"relaxation_and_ground_state": ["The learned potential PET-MAD, first guess at the structure, which DFT may not use (6 atoms): 11 s on 4 vCPUs (AMD EPYC).", "r²SCAN single point, 5 runs (6 atoms): from 7 s (96 k-points, spin-polarised) to 20 s (972 k-points) on 4 vCPUs (Intel Xeon), summing to 63 s.", "r²SCAN relaxation (6 atoms, 441 k-points, 4 steps): 18 s on 4 vCPUs (Intel Xeon).", "r²SCAN relaxation (6 atoms, 972 k-points, 4 steps): 11 s on 16 vCPUs (Intel Xeon).", "r²SCAN single point with band energies (6 atoms, 490 k-points, bands at 164 k-points): 16 s on 4 vCPUs (Intel Xeon).", "Together these used 10 vCPU-minutes."]}}